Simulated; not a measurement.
{"material": "amorphous SiO₂/largely crystalline HfO₂ with an oxide layer of 75% Mo and 25% Pa", "family": "dipole layers between amorphous silica and largely crystalline hafnia", "design": {"dopant": "Pa", "codopant": "Mo", "share": 75}, "added_cations_1e14_per_cm2": {"Mo": 5.44, "Pa": 1.81}, "method": "Learned potentials made this structure. NEP89 quenched the two films, and PET-MAD relaxed them, and then, with every mass set to 25 u, melted the middle of the stack at 5000 K, held it at 3200 K for 4.5 ps, cooled it to 1400 K in 9 ps and then to 100 K, and relaxed it. r²SCAN at 500 eV (PAW, Γ point, dipole correction) then relaxed it for up to 12 steps, towards 0.12 eV/Å. Atoms tagged 0 stayed where the potentials put them, and those tagged 2 moved as one body. The undoped stacks' and crystalline oxides' values were calculated beforehand in the DFT code, with the same PAW files. A threshold shift is the vacuum step of a blank, which is the same stack with a layer of HfO₂, less this stack's.", "check_against_measurements": "This method missed its check: for six elements, differences between mean shifts were 0.32 V off, where 0.25 was allowed and predicting no change gives 0.44. That supports a large change's direction, and not its size. The other quantities are unchecked. No measured shift was compared for Mo. No measured shift was compared for Pa.", "limits": "There is no silicon channel, gate metal or fixed charge, and the layer was put at the interface by hand. The potentials have no explicit long-range electrostatics. PET-MAD's energies favour large dipoles more than r²SCAN's do, so it probably exaggerates differences between layers. The slab's free faces can set its gap. The melt's height is fixed by an assumed volume for each oxide, which the added thickness mostly repeats.", "note": "This is one small glass. Its step scatters from glass to glass by 0.6 to 1.2 V, depending on the layer, so only the mean of many is a prediction. A state's shares are as the DFT code divides it among the atoms, and another division would give other shares.", "zero_of_the_shifts": "The blank only adds HfO₂ to HfO₂, which should shift nothing, yet its vacuum step lies 0.26 ± 0.05 V from that of the stack with no layer, for an unknown cause. So the zero of these shifts is unsure by about that much, and those from the blank were mostly more negative than the measured ones. This layer's mean shift is negative from the blank and positive from the stack with no layer, so the calculation doesn't show which way it moves a threshold.", "threshold_shift_of_all_cells_V": {"mean": -0.238, "standard_error": 0.08, "cells": 124, "mean_from_the_stack_with_no_layer": 0.026}, "r2SCAN": {"vacuum_step_hafnia_less_silica_eV": 0.151, "slab_gap_eV": 1.889, "highest_filled_state_shares": {"O": 0.95, "Si": 0.0, "Hf": 0.05, "Mo": 0.0, "Pa": 0.0}, "lowest_empty_state_shares": {"O": 0.37, "Si": 0.01, "Hf": 0.02, "Mo": 0.59, "Pa": 0.01}, "threshold_shift_V": -1.167, "largest_force_left_eV_per_angstrom": 0.368, "dopants": {"Mo": {"effective_coordination_number": 4.26, "oxygen_bond_angstrom": 1.811, "share_of_its_oxygens_on_Si": 0.19, "share_of_its_oxygens_on_Hf": 0.44}, "Pa": {"effective_coordination_number": 5.93, "oxygen_bond_angstrom": 2.205, "share_of_its_oxygens_on_Si": 0.0, "share_of_its_oxygens_on_Hf": 0.58}}, "Si_O_Si_bridges": 45, "oxygens_on_one_Si": 6, "O_O_bonds": 0}, "structure_from_the_learned_potentials": {"cell_angstrom": [10.5, 10.5, 31.0], "elements": "O Si O O O Si Si Si Si O O Si O O O O Si O O O O O O Si O Si O O O O O Si O O O O Si O O Si O O Si O Si Si O O O Si Si Si Si O Si Si O Si O O O Si Si O O O O O O O O O O Hf O O O Hf Hf Hf O O O Hf O O O O Hf Hf Hf Hf O Hf Hf O O O O O Hf Hf O O O Hf Hf Hf O O O O O O O Hf O O O O O O O Hf O O Hf Hf Hf O O Hf O O O O Hf O O O O O O Hf O Mo O O O O Pa O O O O O O O O O O O Pa O O Mo O O O O Mo Mo O Mo Mo", "tags": "1001110111111100000110001101011101111010101110000101000111010000011100012222111221212111111121221122212122212222111211122112121221112211221122121111111111111111111111111111111", "positions_angstrom": [[4.309, 0.059, 12.399], [4.524, 10.298, 6.035], [1.972, 4.996, 6.581], [3.255, 10.497, 10.026], [6.45, 5.021, 15.489], [3.729, 3.202, 12.338], [3.104, 3.962, 7.151], [9.098, 7.54, 13.814], [5.654, 9.746, 12.628], [0.828, 8.324, 10.586], [8.939, 3.884, 14.102], [1.128, 8.435, 12.17], [2.73, 1.973, 11.815], [6.813, 0.107, 11.857], [4.598, 0.019, 7.673], [3.506, 0.895, 5.372], [0.924, 6.164, 7.046], [7.426, 4.479, 6.428], [9.435, 8.549, 8.745], [4.367, 7.192, 15.21], [8.808, 1.677, 12.159], [1.912, 10.171, 6.976], [0.801, 6.593, 8.615], [9.848, 1.529, 6.379], [2.022, 7.147, 12.684], [8.101, 6.28, 11.171], [3.828, 8.836, 5.811], [7.268, 2.35, 10.144], [4.62, 3.964, 6.484], [2.979, 4.468, 13.109], [4.505, 6.422, 10.269], [10.381, 7.503, 9.571], [3.237, 8.404, 8.329], [5.523, 4.104, 21.984], [7.065, 7.168, 10.315], [2.165, 5.315, 10.844], [2.973, 0.376, 11.592], [7.57, 10.186, 7.628], [8.202, 6.752, 12.704], [2.565, 8.672, 6.855], [10.053, 1.184, 14.752], [9.697, 3.078, 6.786], [10.212, 4.893, 14.466], [5.487, 8.216, 12.095], [5.553, 7.615, 10.584], [2.15, 1.126, 6.255], [9.974, 0.565, 7.692], [9.91, 5.659, 6.662], [6.497, 2.114, 7.015], [3.616, 5.051, 10.12], [7.138, 0.727, 6.445], [7.807, 1.07, 10.997], [8.919, 4.444, 7.134], [8.658, 4.427, 8.752], [4.135, 9.626, 8.958], [7.365, 3.919, 9.652], [5.387, 8.928, 9.654], [1.927, 5.522, 12.442], [6.092, 4.233, 8.63], [1.831, 9.911, 12.286], [2.488, 2.455, 7.15], [8.942, 10.105, 8.51], [6.124, 3.7, 7.087], [1.508, 7.546, 6.372], [8.492, 1.073, 5.6], [7.526, 4.761, 11.03], [8.689, 0.172, 10.005], [9.534, 6.478, 10.482], [3.309, 4.565, 8.616], [6.03, 0.002, 5.499], [0.724, 1.404, 5.522], [4.356, 3.867, 10.98], [3.628, 2.746, 23.81], [5.378, 3.862, 24.092], [0.132, 5.272, 23.61], [5.372, 5.233, 25.561], [0.058, 9.433, 19.918], [6.793, 0.31, 21.288], [9.109, 8.026, 20.293], [7.131, 1.279, 25.201], [7.129, 0.022, 23.619], [3.769, 8.281, 20.723], [1.877, 10.483, 25.573], [3.69, 3.304, 21.314], [7.126, 7.996, 23.802], [5.488, 9.445, 22.046], [1.802, 9.476, 21.929], [3.543, 4.38, 16.302], [1.908, 1.562, 19.174], [3.746, 10.405, 21.403], [0.128, 5.184, 21.488], [3.973, 2.67, 15.352], [3.617, 5.273, 23.61], [8.866, 2.717, 20.153], [8.882, 3.861, 24.094], [8.875, 5.236, 25.562], [5.157, 1.516, 21.592], [3.384, 4.991, 20.123], [8.884, 10.483, 25.571], [5.379, 10.484, 25.574], [5.376, 9.114, 24.102], [1.896, 8.362, 19.951], [3.625, 0.022, 23.618], [2.635, 10.233, 19.532], [0.131, 2.746, 23.812], [3.622, 6.524, 25.195], [1.879, 3.863, 24.098], [10.463, 0.146, 21.546], [0.13, 0.024, 23.614], [0.125, 7.998, 23.805], [5.382, 2.426, 25.621], [1.871, 7.676, 25.625], [8.943, 3.924, 21.97], [6.176, 3.709, 17.825], [7.249, 8.828, 19.964], [3.63, 1.277, 25.201], [7.204, 7.215, 16.958], [8.651, 5.028, 17.257], [9.75, 6.394, 14.783], [1.881, 2.426, 25.628], [5.376, 7.674, 25.623], [2.993, 7.471, 18.467], [9.282, 7.784, 18.26], [7.124, 6.526, 25.19], [0.577, 6.979, 20.712], [7.121, 5.272, 23.606], [1.214, 0.209, 15.706], [8.877, 9.114, 24.098], [0.131, 1.275, 25.202], [1.288, 0.707, 17.5], [0.882, 5.76, 17.963], [5.541, 1.856, 18.462], [7.133, 2.747, 23.808], [8.872, 7.676, 25.622], [7.216, 1.623, 19.581], [1.803, 4.073, 21.956], [1.874, 9.114, 24.098], [3.624, 7.997, 23.811], [2.337, 1.737, 15.036], [9.446, 2.76, 18.1], [1.875, 5.234, 25.572], [8.88, 2.427, 25.628], [9.007, 9.225, 21.959], [0.124, 6.528, 25.195], [3.847, 2.599, 19.264], [8.694, 8.588, 16.728], [7.86, 9.969, 17.21], [10.116, 4.422, 19.718], [2.556, 1.621, 21.267], [8.638, 6.369, 21.442], [3.204, 5.238, 18.144], [10.326, 9.182, 16.142], [5.044, 9.076, 17.123], [4.724, 2.691, 13.483], [8.662, 1.219, 21.584], [8.211, 8.422, 14.799], [6.034, 6.568, 20.972], [1.558, 3.351, 18.092], [5.706, 9.612, 14.258], [4.877, 1.498, 16.64], [2.817, 9.474, 15.321], [0.524, 4.978, 13.063], [5.281, 8.192, 19.225], [5.227, 10.428, 19.584], [7.317, 1.626, 14.635], [4.493, 8.845, 15.474], [10.263, 8.417, 13.055], [0.197, 1.711, 20.208], [0.331, 4.202, 15.779], [5.341, 6.157, 18.241], [6.857, 5.339, 17.092], [7.031, 5.276, 21.493], [7.358, 4.372, 20.037], [10.454, 4.231, 17.689], [8.774, 2.069, 13.956]]}, "structure_after_r2SCAN": {"cell_angstrom": [10.5, 10.5, 31.0], "elements": "O Si O O O Si Si Si Si O O Si O O O O Si O O O O O O Si O Si O O O O O Si O O O O Si O O Si O O Si O Si Si O O O Si Si Si Si O Si Si O Si O O O Si Si O O O O O O O O O O Hf O O O Hf Hf Hf O O O Hf O O O O Hf Hf Hf Hf O Hf Hf O O O O O Hf Hf O O O Hf Hf Hf O O O O O O O Hf O O O O O O O Hf O O Hf Hf Hf O O Hf O O O O Hf O O O O O O Hf O Mo O O O O Pa O O O O O O O O O O O Pa O O Mo O O O O Mo Mo O Mo Mo", "tags": "1001110111111100000110001101011101111010101110000101000111010000011100012222111221212111111121221122212122212222111211122112121221112211221122121111111111111111111111111111111", "positions_angstrom": [[4.385, 0.084, 12.49], [4.524, 10.298, 6.035], [1.972, 4.996, 6.581], [3.343, 10.507, 10.073], [7.288, 5.81, 15.574], [3.904, 3.291, 12.286], [3.104, 3.962, 7.151], [9.22, 7.614, 13.816], [5.742, 9.76, 12.575], [0.903, 8.391, 10.538], [9.152, 3.947, 14.128], [1.172, 8.512, 12.134], [2.895, 2.036, 11.837], [6.864, 0.149, 11.799], [4.598, 0.019, 7.673], [3.506, 0.895, 5.372], [0.924, 6.164, 7.046], [7.426, 4.479, 6.428], [9.435, 8.549, 8.745], [4.667, 7.241, 15.555], [8.933, 1.722, 12.103], [1.912, 10.171, 6.976], [0.801, 6.593, 8.615], [9.848, 1.529, 6.379], [2.057, 7.218, 12.659], [8.157, 6.356, 11.211], [3.828, 8.836, 5.811], [7.301, 2.403, 10.165], [4.62, 3.964, 6.484], [3.153, 4.58, 13.02], [4.634, 6.45, 10.143], [10.42, 7.536, 9.581], [3.237, 8.404, 8.329], [6.499, 4.569, 21.704], [7.17, 7.254, 10.307], [2.29, 5.444, 10.774], [3.078, 0.429, 11.637], [7.57, 10.186, 7.628], [8.22, 6.876, 12.741], [2.565, 8.672, 6.855], [10.6, 1.453, 14.535], [9.697, 3.078, 6.786], [10.459, 4.957, 14.331], [5.486, 8.26, 12.0], [5.637, 7.658, 10.501], [2.15, 1.126, 6.255], [9.974, 0.565, 7.692], [9.91, 5.659, 6.662], [6.497, 2.114, 7.015], [3.714, 5.106, 10.062], [7.138, 0.727, 6.445], [7.878, 1.124, 10.991], [8.919, 4.444, 7.134], [8.658, 4.427, 8.752], [4.135, 9.626, 8.958], [7.37, 3.967, 9.671], [5.446, 8.944, 9.552], [2.052, 5.594, 12.363], [6.092, 4.233, 8.63], [1.901, 9.978, 12.285], [2.488, 2.455, 7.15], [8.942, 10.105, 8.51], [6.124, 3.7, 7.087], [1.508, 7.546, 6.372], [8.492, 1.073, 5.6], [7.55, 4.846, 11.029], [8.725, 0.21, 9.986], [9.606, 6.529, 10.544], [3.309, 4.565, 8.616], [6.03, 0.002, 5.499], [0.724, 1.404, 5.522], [4.456, 3.919, 10.885], [4.627, 3.186, 23.577], [6.377, 4.303, 23.858], [1.13, 5.713, 23.376], [6.37, 5.674, 25.327], [1.069, 9.864, 19.74], [7.817, 0.703, 21.1], [10.124, 8.473, 20.157], [8.13, 1.72, 24.968], [8.128, 0.463, 23.386], [4.803, 8.683, 20.402], [2.876, 10.924, 25.34], [4.608, 3.691, 21.038], [8.124, 8.437, 23.569], [6.463, 9.859, 21.809], [2.827, 9.874, 21.698], [4.436, 4.514, 16.124], [2.836, 1.957, 18.899], [4.736, 10.818, 21.156], [1.11, 5.598, 21.251], [4.622, 2.801, 15.232], [4.615, 5.714, 23.376], [9.788, 3.105, 19.938], [9.881, 4.302, 23.861], [9.874, 5.676, 25.328], [6.092, 1.922, 21.306], [4.104, 5.19, 19.727], [9.882, 10.924, 25.338], [6.378, 10.925, 25.341], [6.375, 9.555, 23.868], [2.882, 8.793, 19.74], [4.624, 0.462, 23.384], [3.602, 10.657, 19.266], [1.13, 3.187, 23.579], [4.621, 6.965, 24.962], [2.878, 4.304, 23.865], [11.512, 0.621, 21.33], [1.129, 0.464, 23.38], [1.123, 8.438, 23.572], [6.381, 2.867, 25.388], [2.87, 8.117, 25.391], [9.858, 4.369, 21.72], [7.202, 3.891, 17.495], [8.31, 9.378, 19.866], [4.629, 1.717, 24.968], [7.863, 7.757, 17.564], [9.468, 5.576, 17.276], [10.037, 6.468, 14.612], [2.88, 2.866, 25.395], [6.375, 8.114, 25.39], [3.766, 7.824, 18.208], [10.259, 8.312, 18.089], [8.122, 6.967, 24.957], [1.577, 7.369, 20.463], [8.12, 5.713, 23.372], [1.748, 0.519, 15.624], [9.875, 9.555, 23.864], [1.129, 1.716, 24.968], [1.887, 1.006, 17.402], [1.718, 6.14, 17.492], [6.435, 2.045, 18.26], [8.131, 3.188, 23.574], [9.871, 8.117, 25.389], [8.128, 2.034, 19.434], [2.766, 4.483, 21.748], [2.873, 9.555, 23.865], [4.623, 8.438, 23.578], [2.923, 1.957, 14.937], [10.204, 3.131, 17.859], [2.874, 5.675, 25.338], [9.879, 2.867, 25.395], [10.057, 9.679, 21.769], [1.123, 6.969, 24.962], [4.798, 2.86, 19.01], [9.334, 8.982, 16.698], [8.578, 10.421, 17.168], [11.086, 4.808, 19.47], [3.445, 2.012, 21.029], [9.663, 6.783, 21.221], [3.915, 5.728, 17.763], [10.818, 9.504, 15.772], [5.709, 9.395, 17.009], [5.091, 2.861, 13.269], [9.674, 1.642, 21.379], [8.505, 8.466, 14.968], [7.127, 7.035, 20.734], [2.378, 3.715, 17.765], [5.996, 9.541, 14.162], [5.613, 1.684, 16.487], [3.287, 9.672, 15.387], [0.649, 4.955, 12.862], [6.43, 8.535, 19.073], [6.214, 10.743, 19.32], [7.81, 1.518, 14.708], [4.901, 8.93, 15.552], [10.271, 8.529, 12.946], [1.141, 2.157, 19.949], [0.809, 4.377, 15.551], [6.078, 6.282, 18.202], [7.635, 5.637, 17.211], [8.035, 5.657, 21.268], [8.322, 4.813, 19.752], [11.247, 4.575, 17.484], [9.132, 2.13, 13.89]]}, "run_times": ["melt and quench of 2 cells with the learned potential PET-MAD, 64 runs (175 atoms): 2,319 to 5,600 s each on 4 vCPUs (AMD EPYC, Intel Xeon).", "r²SCAN relaxation, 127 runs (175 atoms): 278 to 2,631 s each on 16 vCPUs (AMD EPYC, Intel Xeon).", "HSE06 single point, 4 runs (175 atoms): 526 to 1,227 s each on 16 vCPUs (AMD EPYC, Intel Xeon)."]}